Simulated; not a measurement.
{"formula": "LiBiCdF6", "space_group": "P-31c", "property": "Bader charges", "method": {"name": "r²SCAN, with Bader's analysis of the density", "program": "our DFT code", "known_error": "In our tests on over 100 crystals, our DFT code's and VASP's mean charges of an element differed by 0.01 e in the median, and by about 0.3 e at most, in perchlorates, where our DFT code's match a calculation with all the electrons."}, "notes": ["A Bader charge is not an oxidation state: in a salt it's usually smaller, and in an alloy it also counts how the atoms share the space.", "Our own script averages the atoms' charges, and gives any maximum of the density on a bond between two like atoms of a non-metal or metalloid to those atoms.", "The values leave out spin–orbit coupling.", "The remaining notes are on the crystal's structure and ground state.", "Without spin–orbit coupling, the gap in r²SCAN of a compound of Pb, Bi or Po can be far wider than the real one, as it is in PbTe and Bi₂Te₃.", "With spin–orbit coupling a gap in r²SCAN is usually too narrow, so it needn't be nearer the real one than the gap without."], "values": {"mean_charges_e": {"Li": 0.92, "Bi": 2.28, "Cd": 1.5, "F": -0.78}, "mean_basin_volumes_Å3": {"Li": 3.0, "Bi": 17.6, "Cd": 14.3, "F": 15.4}}, "structure": {"cell": {"a": 5.427, "c": 9.961}, "sites": [["Li", "2c", "1/3", "2/3", 0.25], ["Bi", "2b", 0, 0, 0], ["Cd", "2d", "2/3", "1/3", 0.25], ["F", "12i", 0.0255, 0.3533, 0.1338]], "relaxed_in": "r²SCAN", "starting_structure": "a calculated one from the Alexandria database"}, "ground_state": {"method": "r²SCAN", "program": "our DFT code", "energy_above_hull_meV_per_atom": 58, "magnetic_order": "none"}, "run_times": {"this_property": ["Our DFT code, r²SCAN single point with Bader charges (18 atoms, 196 k-points): 27 s on 4 vCPUs (Intel Xeon)."]}}